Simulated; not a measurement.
{"formula": "Mn2PdAu", "space_group": "Pmmm", "property": "Mössbauer parameters", "of": {"nucleus": "197Au"}, "method": {"name": "r²SCAN", "program": "dft", "known_error": "Those of linear gold(I) were 11 to 38% too small, and those of square-planar gold(III) up to 1.9 mm/s off, most of all where the measured one is near zero. These runs use the DFT code's usual PAW data, as the ground state did."}, "notes": ["The hyperfine field rests on the calculated magnetic order, leaves out its orbital and dipolar parts, which can be as large, and isn't given as a value. It has hardly been tested at this nucleus, and may be several times off.", "Spin–orbit coupling is left out, which can move the gradients at and beside Au. In our tests it moved some heavy elements' by next to nothing, and Bi's in Bi₂Se₃ by over half.", "The gradients are those of the magnetic state, whose order, uneven filling of the orbitals or slight distortion can give a site a gradient or an asymmetry that the structure's symmetry forbids.", "The line was fitted to shifts from −1.47 to +2.45 mm/s, so one outside that range may be further off.", "The remaining notes are on the crystal's structure and ground state.", "r²SCAN can give a metal moments that are too large, or that the real one lacks, and can choose the wrong order.", "r²SCAN's large moments on Mn made several metals' volumes over 5% too large in our tests."], "structure": {"cell": {"a": 2.92, "b": 3.339, "c": 6.438}, "sites": [["Mn", "2q", 0, 0, 0.2385], ["Pd", "1f", 0.5, 0.5, 0], ["Au", "1h", 0.5, 0.5, 0.5]], "relaxed_in": "r²SCAN", "starting_structure": "a calculated one from the Alexandria database"}, "values": {"sites": {"Au": {"isomer_shift_mm_per_s": null, "quadrupole_splitting_mm_per_s": -0.95, "Vzz_1e21_V_per_m2": -8.14, "asymmetry": 0.79, "Vzz_axis": "along a (towards a neighbouring Au)", "contact_hyperfine_field_T": null}}}, "ground_state": {"method": "r²SCAN", "program": "dft", "energy_above_hull_meV_per_atom": 29, "magnetic_order": "antiferromagnetic"}, "notes_on_the_results": {"notes": ["The parameters are for atoms at rest. Velocities are for the γ ray of 77.3 keV. The splitting has the sign of eQVzz, for the ground level's tabulated quadrupole moment Q of +547 mb (Stone, IAEA, INDC(NDS)-0833, 2021).", "At Au the isomer shift comes out as +3.87 mm/s.", "At Au the calculation gives a contact hyperfine field of zero.", "By Löwdin's projections in the DFT code, Au's d orbitals hold 9.70 electrons, and dxy + dx²−y² − (dxz + dyz)/2 − dz² is +0.01, with z along the axis of Vzz. These counts move charge from anions to cations, so they compare only between sites with like neighbours, and to about 0.03 electron. A positive imbalance makes Vzz more positive, but uneven p orbitals, which aren't counted, often outweigh it.", "The isomer shift is against a source in Pt, from the density at the nucleus by a straight line that is fitted to the measured shifts of 12 sites. It misses those by nearly a fifth of their range, so the shift isn't given as a value.", "The remaining notes are on the crystal's structure and ground state.", "The crystal's relaxation began in space group P4/mmm with 4 atoms in the primitive cell, and didn't keep that symmetry."]}, "run_times": {"this_property": ["r²SCAN single point with electric field gradients (8 atoms, 3,060 k-points, spin-polarised): 57 s on 16 vCPUs (Intel Xeon).", "r²SCAN single point with electric field gradients on a coarser k-mesh as a check (8 atoms, 1,456 k-points, spin-polarised): 23 s on 16 vCPUs (Intel Xeon).", "r²SCAN single point (8 atoms, 720 k-points, spin-polarised): 48 s on 16 vCPUs (Intel Xeon).", "Together these used 34 vCPU-minutes."]}}